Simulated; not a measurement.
{"formula": "SrF2", "space_group": "P6_3/mmc", "property": "effective masses", "method": {"name": "r²SCAN without spin–orbit coupling or phonons, as the bare bands' conductivity masses, averaged over each edge's carriers at 300 K", "program": "The DFT code and BoltzTraP2 26.3.1", "known_error": "In our tests against HSE06 with spin–orbit coupling, r²SCAN's mean masses were 8% off for the electrons of 12 semiconductors and 13% off for the holes of nine, which were mostly too light."}, "notes": ["A carrier's mass is the harmonic mean over directions.", "The distance to the next band is the least at one k-point, among the states within 0.1 eV of the edge.", "The remaining notes are on the crystal's structure and ground state.", "A real form can lie above another if it is made at high pressure or temperature. DFT can also misrank two forms, as r²SCAN puts rutile above anatase, and hcp Co above bcc.", "The gap of a halide in r²SCAN is typically 25 to 35% too narrow, by our tests."], "values": {"electron_mass_mₑ": 0.51, "electron_masses_by_direction_mₑ": {"in the ab plane": 0.68, "along c": 0.35}, "electron_density_of_states_mass_mₑ": 0.54, "effective_density_of_conduction_states_at_300_K_per_cm3": 9.8e+18, "conduction_bottom_at": "Γ", "distance_to_the_next_conduction_band_eV": 1.34, "hole_mass_mₑ": 2.9, "hole_masses_by_direction_mₑ": {"in the ab plane": 12, "along c": 1.1}, "hole_density_of_states_mass_mₑ": 4.8, "effective_density_of_valence_states_at_300_K_per_cm3": 2.7e+20, "valence_top_at": "Γ", "distance_to_the_next_valence_band_eV": 0.44}, "structure": {"cell": {"a": 4.125, "c": 5.694}, "sites": [["Sr", "2c", "1/3", "2/3", 0.25], ["F", "2a", 0, 0, 0], ["F", "2d", "1/3", "2/3", 0.75]], "relaxed_in": "r²SCAN", "starting_structure": "a calculated one from the Materials Project"}, "ground_state": {"method": "r²SCAN", "program": "dft", "energy_above_hull_meV_per_atom": 139, "magnetic_order": "none"}, "notes_on_the_results": {"notes": ["The remaining notes are on the crystal's structure and ground state.", "The crystal lies 139 meV per atom above another structure of this formula, a measured one (COD 9009043) in space group Fm-3m."]}, "run_times": {"this_property": ["r²SCAN single point with band energies, 5 runs (6 atoms, 144 k-points): from 6 s (bands at 43 k-points) to 13 s (bands at 320 k-points) on 4 vCPUs (AMD EPYC), summing to 42 s.", "BoltzTraP2, band interpolation and Boltzmann transport (6 atoms, 2 bands, 261 irreducible k-points): 7 s on 4 vCPUs (Intel Xeon).", "Together these used 3.3 vCPU-minutes."]}}